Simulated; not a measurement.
{"formula": "Ta4C2SbAs", "space_group": "P-6m2", "property": "Bader charges", "method": {"name": "r²SCAN, with Bader's analysis of the density", "program": "our DFT code", "known_error": "In our tests on over 100 crystals, our DFT code's and VASP's mean charges of an element differed by 0.01 e in the median, and by about 0.3 e at most, in perchlorates, where our DFT code's match a calculation with all the electrons."}, "notes": ["Sites are numbered by element in the order of the structure's list, and are given only where an element's atoms differ by 0.05 e or more.", "A Bader charge is not an oxidation state: in a salt it's usually smaller, and in an alloy it also counts how the atoms share the space.", "Our own script averages the atoms' charges, and gives any maximum of the density on a bond between two like atoms of a non-metal or metalloid to those atoms.", "Electrons between the atoms, as in an electride, count as an atom's unless the density has a maximum there.", "The values leave out spin–orbit coupling."], "structure": {"cell": {"a": 3.348, "c": 12.339}, "sites": [["Ta", "2g", 0, 0, 0.352], ["Ta", "2h", "1/3", "2/3", 0.1745], ["C", "2i", "2/3", "1/3", 0.2605], ["Sb", "1a", 0, 0, 0], ["As", "1d", "1/3", "2/3", 0.5]], "relaxed_in": "r²SCAN", "starting_structure": "a calculated one from the Open Quantum Materials Database"}, "values": {"mean_charges_e": {"Ta": 1.53, "C": -2.01, "Sb": -0.85, "As": -1.23}, "charges_of_unlike_sites_e": {"Ta1": 1.61, "Ta2": 1.44}, "mean_basin_volumes_Å3": {"Ta": 12.9, "C": 11.8, "Sb": 24.2, "As": 20.1}}, "ground_state": {"method": "r²SCAN", "program": "our DFT code", "energy_above_hull_meV_per_atom": 93, "magnetic_order": "none"}, "run_times": {"this_property": ["Our DFT code, r²SCAN single point with Bader charges (8 atoms, 900 k-points): 29 s on 4 vCPUs (Intel Xeon)."]}}